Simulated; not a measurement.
{"material": "amorphous Ti₄₈Ta₂₅Nb₇Te₂₀ oxide", "nominal_atomic_percent": {"Nb": 2.22, "O": 68.35, "Ta": 7.91, "Te": 6.33, "Ti": 15.19}, "how_its_cells_were_made": "The learned potential PET-MAD-S 1.6 cooled 6 melts of about 99 atoms (starting temperature 2900 to 3900 K) at 64 to 86 K/ps, with its pressure corrected to DFT's, to 45% of their starting temperature, and then to 300 K in a few ps. VASP, in r²SCAN+rVV10 without spin, then relaxed each glass's atoms and volume at 0 K. Springs kept the hot anions from pairing. So fast a quench leaves more disorder than a real glass has, and the composition may really crystallise or unmix.", "cell": "Number 2 of 6. One cell's values scatter about the glass's.", "atoms_in_the_cell": {"Nb": 2, "O": 69, "Ta": 8, "Te": 7, "Ti": 15}, "structure": {"method": "A learned potential's quench, last relaxed in r²SCAN+rVV10 by our DFT code.", "cubic_cell_side_angstrom": 10.989, "positions_angstrom": {"Nb": [[1.02, 3.0, 9.59], [7.71, 8.73, 4.17]], "O": [[2.17, 6.14, 5.62], [6.96, 8.2, 10.29], [3.05, 2.55, 6.13], [4.56, 9.21, 8.69], [9.61, 3.31, 0.74], [10.26, 5.31, 4.62], [4.91, 3.43, 9.96], [3.37, 8.73, 6.3], [6.37, 4.29, 8.26], [4.76, 7.08, 0.85], [8.94, 0.79, 1.37], [9.7, 2.22, 3.71], [2.26, 3.0, 0.11], [1.0, 9.45, 8.38], [9.4, 3.59, 6.25], [10.42, 6.41, 7.38], [4.84, 10.87, 5.77], [0.2, 7.35, 10.0], [9.07, 8.7, 8.61], [7.72, 0.87, 9.5], [2.71, 2.24, 8.84], [0.71, 9.63, 0.31], [9.77, 10.83, 9.76], [8.67, 5.99, 9.6], [6.46, 3.62, 5.47], [10.11, 6.19, 1.53], [4.9, 1.93, 1.09], [0.27, 1.47, 10.96], [0.21, 4.81, 10.22], [7.3, 8.43, 2.15], [6.75, 10.15, 7.73], [8.59, 8.55, 5.84], [9.33, 8.59, 0.33], [7.23, 2.8, 2.58], [0.56, 1.46, 8.27], [0.1, 7.83, 5.25], [3.73, 7.37, 3.75], [1.43, 3.84, 4.46], [5.51, 1.76, 7.17], [3.07, 10.9, 7.76], [6.54, 0.25, 2.35], [5.89, 8.71, 4.6], [1.05, 0.24, 2.74], [3.43, 5.27, 1.95], [9.32, 0.4, 6.98], [7.21, 1.15, 4.89], [2.03, 8.95, 4.06], [10.76, 8.74, 2.8], [8.35, 6.97, 3.97], [2.19, 7.07, 8.06], [2.95, 5.34, 9.92], [0.29, 2.09, 6.0], [1.59, 7.21, 1.42], [5.12, 0.96, 9.37], [3.07, 8.1, 10.32], [3.86, 4.85, 7.15], [4.2, 4.62, 4.34], [7.28, 2.72, 10.75], [5.34, 9.77, 0.47], [4.05, 10.5, 3.2], [1.14, 4.21, 8.02], [1.84, 0.05, 5.45], [5.31, 6.67, 9.15], [9.9, 2.8, 9.21], [8.68, 10.33, 3.66], [7.9, 2.51, 7.75], [8.01, 5.9, 6.62], [3.04, 0.38, 0.44], [7.59, 5.09, 0.93]], "Ta": [[9.2, 1.61, 10.68], [1.97, 1.28, 6.92], [8.2, 1.16, 3.19], [2.98, 6.49, 0.44], [4.59, 5.0, 8.78], [9.45, 6.72, 5.59], [9.4, 5.09, 0.27], [0.73, 6.04, 8.61]], "Te": [[7.7, 7.29, 8.69], [5.51, 1.87, 5.26], [4.77, 5.96, 3.1], [7.67, 9.48, 0.69], [1.46, 7.03, 4.13], [6.32, 3.61, 1.17], [0.53, 10.18, 4.25]], "Ti": [[2.79, 8.83, 7.98], [8.42, 10.54, 8.26], [5.02, 10.86, 7.78], [6.42, 2.33, 8.96], [9.88, 2.11, 7.37], [3.67, 2.0, 10.51], [1.28, 0.24, 0.92], [2.84, 4.39, 5.52], [4.9, 8.35, 10.35], [4.88, 0.12, 1.71], [7.58, 4.08, 6.76], [10.79, 9.18, 9.63], [10.66, 3.44, 4.76], [10.85, 7.93, 1.27], [4.16, 9.42, 4.73]]}}, "density": {"method": "The volume that VASP's r²SCAN+rVV10 gave after the learned potential's quench.", "known_error": "It was 4% from the measured density (root mean square) in 45 oxide glasses and dense films.", "g_per_cm3": 5.44}, "thermal_conductivity": {"method": "Calculated by the harmonic theory of Allen and Feldman, in r²SCAN+rVV10 without spin, by our plane-wave PAW DFT code. That relaxed the cell's atoms again at its volume, to 0.003 eV/Å, and found its force constants by perturbation theory, at 500 eV and Γ. They were interpolated to 4×4×4 wavevectors, with the long-ranged forces of the Born charges. A mode's diffusivity sums its couplings to the others by the heat flux, and we gave that sum's delta function a Gaussian's standard deviation of 1.1 meV, which is four spacings of the lower half of the modes. The modes have Bose–Einstein statistics, and the structure is frozen at every temperature. Anharmonicity, the long free paths of sound waves, any electrons' heat and a film's interfaces are left out.", "known_error": "It usually reads low, and it failed its check on films. For about 55 bulk oxide glasses at room temperature, it gave a median 0.8 of the measured value, and 0.65 to 1.1 for eight in ten. About a quarter of those were measured as diffusivities, which we multiplied by our own heat capacities. For 19 oxide and nitride films the median was 0.8 too, but that range was 0.5 to 1.6, and it predicted the changes between one laboratory's films no better than assuming none. In–Zn and In–Ga–Zn oxides read 0.45 to 0.75, and no oxide of Hf or Zr could be checked. Other temperatures are nearly unchecked, and the cold values can be much lower still, as Si₃N₄'s was at 100 K.", "at_300_k_w_per_m_k": 0.781, "along_x_y_and_z_at_300_k_w_per_m_k": [0.86, 0.775, 0.709], "by_temperature_w_per_m_k": {"100 K": 0.366, "150 K": 0.521, "200 K": 0.637, "250 K": 0.72, "300 K": 0.781, "400 K": 0.86, "500 K": 0.904, "600 K": 0.931}}, "dielectric_response": {"method": "Perturbation theory in r²SCAN+rVV10 by our DFT code, on a shifted 2×2×2 mesh, with the ions' part from the harmonic modes at Γ. One soft mode can dominate that part in a cell.", "known_error": "These weren't themselves checked against measurements. In 356 oxide cells both constants were a median 2% above those of a method in VASP, whose static constant erred by about 25% against measured oxides. That one was 1.6 to 1.8 times too high for five of nine films with much La or Zr, and only 0.4 to 0.6 of the four highest measured constants, those of Nb₂O₅, SrTa₂O₆, LaLuO₃ and a bismuth borate.", "electronic_dielectric_constant": 4.95, "static_dielectric_constant": 23.7, "mean_born_charges_e": {"Nb": 5.88, "O": -2.54, "Ta": 6.39, "Te": 4.78, "Ti": 5.25}}, "run_times": ["r²SCAN+rVV10 relaxation, perturbation theory with a field and Allen–Feldman sums in our DFT code (101 atoms): 642 s on 16 vCPUs (AMD EPYC)."]}